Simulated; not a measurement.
{"formula": "Y4Ir", "space_group": "I4/m", "property": "magnetic ground state among collinear orders", "method": {"name": "r²SCAN", "program": "dft", "known_error": "On metals with no moment on V to Ni or in an f shell in our tests, it told rightly whether a magnet has a net moment or is an antiferromagnet in 4 of 7, gave moments to 7 of 18 that have no magnetic order, and made weak magnets' moments several times too large. Its competing phases and elements may have used any of our builds. Put on one zero, their energies agreed within 0.13 meV per atom in nine of ten, but about one magnetic run in fifty ended in another state."}, "notes": ["The moments are spins alone, and a site's is that within a sphere whose radius is about 0.4 of its atom's shortest bond.", "The values leave out spin–orbit coupling."], "caution": "Some of these results are doubtful; see the notes after them.", "values": {"magnetic_order": "antiferromagnetic", "kind_of_order_is_decided_in_this_method": true, "net_moment_μB_per_formula_unit": 0.0, "site_moments_μB": {"Y": [0.1, -0.1]}, "list_of_orders": [{"order": "the ground state's order", "energy_meV_per_magnetic_atom": -17.8}, {"order": "parallel spins", "energy_meV_per_magnetic_atom": 0}, {"order": "no moments", "energy_meV_per_magnetic_atom": 6.4}]}, "structure": {"cell": {"a": 8.895, "c": 3.57}, "sites": [["Y", "8h", 0.2458, 0.4282, 0], ["Ir", "2a", 0, 0, 0]], "relaxed_in": "r²SCAN", "starting_structure": "a calculated one from the Alexandria database"}, "ground_state": {"method": "r²SCAN", "program": "dft", "energy_above_hull_meV_per_atom": 78}, "notes_on_the_results": {"notes": ["By their coarse meshes of k-points, the list's energies can be several meV off.", "Spins are opposed in all of the Y–Y pairs at 3.32 Å and in none at 3.57 Å. DFT often gives a metal weak moments that the real one lacks, so this one's may not be real.", "This is the lowest state found from eight collinear starts. The list's distances and energies, per Y, are from rougher runs with fewer k-points, on the structure relaxed from parallel spins. With the two compared states relaxed and with the full k-points, this state lies 18.1 meV per Y below parallel spins. The list leaves out further states, from −4.7 up."]}}